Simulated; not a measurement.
{"property": "formation energy of a vacancy, by several methods", "host": "Y2O3", "host_structure": "bixbyite", "defect": "neutral vacancy of O", "charge": 0, "unpaired_electrons": 0, "definition": "The energy to take one atom of O out of the crystal and into half a free O₂ molecule in its triplet, which each method calculates in a box of 11 Å at Γ, with no empirical correction. The vacancy was relaxed from one slightly shaken start, and no other form or spin was sought. The neutral state needn't be the stable one.", "in_every_method": "The structures are r²SCAN's, in fixed supercells on the host's r²SCAN lattice, and the other methods' values are at those. A method shares the doubts of those that it builds on. There is no zero-point, thermal or spin–orbit term, and the two functionals have no added dispersion term. The values are for supercells with no spin polarisation, and a state with opposite moments on two parts of the defect can be lower.", "check_against_measurements": "The measured energies are few and unsure, and were converted to these references. Those of O vacancies are in MgO, SrO, BaO, Cu₂O and ThO₂, where ThO₂'s is of an ionised vacancy, and the methods agree far better with each other than with MgO's, BaO's and ThO₂'s. Those of F centres are in CsCl, CsBr and CsI.", "methods": [{"method": "r²SCAN", "program": "dft", "how": "Plane-wave PAW DFT at 520 eV, in 320 sites. The structures were relaxed with Γ alone, and the value is from single points with one mean-value k-point.", "known_error": "It missed 5 measured O vacancies by 0.98 eV on average (at worst 1.89 too low), and 3 F centres by 0.27.", "formation_energy_eV": 7.02}, {"method": "HSE06", "program": "dft", "how": "r²SCAN's value, plus the change from r²SCAN to HSE06 in self-consistent single points, in 80 sites at 520 eV with 2×2×2 k-points.", "known_error": "It missed 5 measured O vacancies by 1.25 eV on average (at worst 2.31 too low), and 3 F centres by 0.53.", "formation_energy_eV": 6.71}, {"method": "RPA+ on r²SCAN's orbitals", "program": "dft", "how": "r²SCAN's value, plus the change from r²SCAN to exact exchange with random-phase correlation and a local short-range correction, evaluated once on r²SCAN's orbitals. That is for the whole cell of 80 sites at 500 eV, without the cores' correlation, at the one k-point (½, ½, 0).", "known_error": "It missed 5 measured O vacancies by 0.90 eV on average (at worst 1.82 too low), and 3 F centres by 0.13.", "formation_energy_eV": 6.99, "each_run_with_its_scf": ["15.4 minutes on 32 vCPUs, with 19 GiB", "18.1 minutes on 32 vCPUs, with 18 GiB", "0.5 minutes on 32 vCPUs, with 3 GiB"]}, {"method": "RPA+ on HSE06's orbitals", "program": "dft", "how": "HSE06's value, plus the change from HSE06 to exact exchange with random-phase correlation and a local short-range correction, evaluated once on HSE06's orbitals. That is for the whole cell of 80 sites at 500 eV, without the cores' correlation, at the one k-point (½, ½, 0).", "known_error": "It missed 5 measured O vacancies by 0.86 eV on average (at worst 1.76 too low), and 3 F centres by 0.12.", "formation_energy_eV": 7.05, "each_run_with_its_scf": ["18.9 minutes on 32 vCPUs, with 22 GiB", "22.1 minutes on 32 vCPUs, with 21 GiB", "1.1 minutes on 32 vCPUs, with 3 GiB"]}, {"method": "CCSD(T) embedded in RPA+", "program": "dft", "how": "The value in RPA+ on HSE06's orbitals, plus the change when coupled cluster with singles, doubles and perturbative triples replaces it for 40 electrons on and around 1 O and 4 Y in the perfect crystal, and for the same region with its defect, in the same cell and at the same k-point. It keeps about 8 to 11 virtual natural orbitals for each occupied one, with an MP2 correction for more. The rest of the crystal stays in RPA+. The molecule is wholly in CCSD(T).", "known_error": "It missed 5 measured O vacancies by 0.84 eV on average (at worst 1.71 too low), and 3 F centres by 0.05. More virtual orbitals raised MgO's by 0.03 eV, but a Schottky pair's in NaCl by 0.27. No larger region was tried, and it could move a value by tenths of an eV.", "formation_energy_eV": 7.26, "each_run_with_its_scf_and_rpa": ["37.3 minutes on 32 vCPUs, with 25 GiB", "35.6 minutes on 32 vCPUs, with 23 GiB", "1.1 minutes on 32 vCPUs, with 3 GiB", "3.3 minutes on 32 vCPUs, with 8 GiB"]}], "warnings_in_those_runs": {"correlation_precision": "With these settings, the correlated method runs partly below double precision."}, "structures": {"about": "r²SCAN's places in the smaller cell, in Å, of the atoms near the change, in the perfect crystal and then with each defect. A star marks CCSD(T)'s region.", "unit_cell_ang": [[-5.305, 5.305, 5.305], [5.305, -5.305, 5.305], [5.305, 5.305, -5.305]], "supercell_ang": [[0.0, 10.609, 0.0], [10.609, 0.0, 0.0], [0.0, 0.0, -10.609]], "atoms": ["O* 0.00 0.00 0.00 → absent", "Y* -1.62 1.16 -1.04 → -1.63 1.18 -1.06", "Y* 1.38 0.81 1.61 → 1.42 0.86 1.66", "Y* 1.38 -1.49 -1.04 → 1.42 -1.53 -1.07", "Y* -1.27 -1.49 1.26 → -1.28 -1.52 1.29", "O -2.88 -0.12 0.45 → -2.84 -0.11 0.44", "O 2.87 -0.45 0.33 → 2.84 -0.45 0.34", "O 0.33 -2.87 0.45 → 0.34 -2.84 0.45", "O -0.12 -0.45 2.88 → -0.10 -0.45 2.87", "O 0.00 2.32 -2.09 → -0.02 2.33 -2.11"]}, "run_times": ["r²SCAN relaxation of the crystal, in the DFT code (40 atoms): 29 s on 16 vCPUs (AMD EPYC).", "r²SCAN relaxation, in the DFT code, 3 runs (2 to 319 atoms): 8 to 97 s each on 16 vCPUs (AMD EPYC).", "r²SCAN single point, in the DFT code, 5 runs (2 to 320 atoms): 11 to 129 s each on 16 vCPUs (AMD EPYC).", "HSE06 single point, in the DFT code, 3 runs (2 to 80 atoms): 15 to 120 s each on 16 vCPUs (AMD EPYC).", "RPA+ single point on r²SCAN's orbitals, in the DFT code, 2 runs (79 to 80 atoms): 924 to 1,084 s each on 32 vCPUs (AMD EPYC).", "RPA+ single point, in the DFT code, 2 runs (2 atoms): 34 to 67 s each on 32 vCPUs (Intel Xeon).", "RPA+ single point on HSE06's orbitals, in the DFT code, 2 runs (79 to 80 atoms): 1,138 to 1,325 s each on 32 vCPUs (AMD EPYC).", "CCSD(T) within RPA+ single point on HSE06's orbitals, in the DFT code, 2 runs (79 to 80 atoms): 2,137 to 2,238 s each on 32 vCPUs (AMD EPYC).", "CCSD(T) within RPA+ single point, in the DFT code (2 atoms): 201 s on 32 vCPUs (Intel Xeon)."]}